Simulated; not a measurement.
{"formula": "V3Si", "space_group": "I-42m", "property": "relaxed structure and formation energy", "method": {"name": "r²SCAN", "program": "dft", "known_error": "On magnetic metals in our tests, it missed measured formation enthalpies by 0.08 eV per atom and volumes by 2% on average. Its competing phases and elements may have used any of our builds. Put on one zero, their energies agreed within 0.13 meV per atom in nine of ten, but about one magnetic run in fifty ended in another state."}, "notes": ["A learned potential took the relaxation's first steps, and DFT finished it. No distortion of lower symmetry was looked for, except any that an order of spins or orbitals brings, so the crystal may be unstable against one.", "The hull is built from a list of measured and predicted phases of these elements, in the same method. Most of those were relaxed by a learned potential and then loosely by DFT, which in a few left the potential's cell as it was.", "In our tests the cohesive energies of 22 transition metals missed by 0.4 eV per atom on average, and a compound carries its elements' errors in proportion.", "The states at the Fermi level are averaged over about 0.1 eV.", "A label such as V1 counts that element's sites, in the structure's order.", "The formation energy is relative to bcc V and diamond Si."], "caution": "Some of these results are doubtful; see the notes after them.", "structure": {"cell": {"a": 9.358, "c": 4.827}, "sites": [["V", "8f", 0.3508, 0, 0], ["V", "8i", 0.0832, 0.0832, 0.2297], ["V", "8i", 0.2159, 0.2159, 0.7697], ["Si", "8g", 0.288, 0, 0.5]], "relaxed_in": "r²SCAN", "before_relaxation": {"source": "a calculated one from the Alexandria database", "space_group": "I-42m", "cell": {"a": 9.409, "c": 4.856}, "sites": [["V", "8f", 0.3506, 0, 0], ["V", "8i", 0.0843, 0.0843, 0.2283], ["V", "8i", 0.2153, 0.2153, 0.7696], ["Si", "8g", 0.2881, 0, 0.5]]}}, "values": {"formation_energy_eV_per_atom": -0.394, "energy_above_hull_meV_per_atom": 115, "cohesive_energy_eV_per_atom": 5.06, "band_gap_eV": 0.0, "states_at_fermi_level_per_eV_per_atom": 0.52, "unenhanced_sommerfeld_coefficient_mJ_per_K2_per_mol_of_atoms": 1.24, "density_g_per_cm3": 5.69, "volume_Å3_per_atom": 13.21, "magnetic_order": "antiferromagnetic", "kind_of_order_is_decided_in_this_method": false, "net_moment_μB_per_formula_unit": 0.0, "dimensions_of_bonding": 3, "is_polar": false, "nearest_neighbours_Å": {"V–V": 2.2, "V–Si": 2.43}, "neighbours": {"V1": "4 Si (2 at 2.43 and 2 at 2.48 Å) and 11 V at 2.63 to 3.12 Å", "V2": "12 V (1 at 2.20 and 11 at 2.67 to 3.14 Å) and 2 Si at 2.45 Å", "V3": "4 Si (2 at 2.50 and 2 at 2.88 Å) and 11 V at 2.58 to 3.14 Å", "Si": "10 V (8 at 2.43 to 2.50 and 2 at 2.88 Å)"}, "shortest_distances_of_other_pairs_Å": {"Si–Si": 3.7}, "lowest_mixture_of_other_formulas": [{"formula": "V13Si3", "space_group": "Fm-3", "share_of_atoms": 0.667, "formation_energy_eV_per_atom": -0.395, "structure_is_from": "our own calculations"}, {"formula": "V5Si3", "space_group": "I4/mcm", "share_of_atoms": 0.333, "formation_energy_eV_per_atom": -0.622, "structure_is_from": "the Materials Project"}], "energy_above_that_mixture_meV_per_atom": 77}, "measured": ["Measured on V3Si (Pm-3n): Sommerfeld coefficient 13.2 mJ/(K² mol of atoms) (below a martensitic transformation at 21.2 K, by heat capacity, on a single crystal).", "Measured on V3Si (A15, Pm-3n): Sommerfeld coefficient 14.5 mJ/(K²·mol of atoms) (non-transforming cubic sample, normal state in 18-19 T field, low-temperature specific heat).", "Measured on V3Si (A15, Pm-3n): Sommerfeld coefficient 14 mJ/(K²·mol of atoms) (unirradiated, derived from upper critical field slope, Hc2 slope and resistivity).", "Measured on V3Si (Pm-3n): band gap 0 eV (a metal, no gap).", "Measured on V3Si (phase not stated): band gap 0 eV (a metal, no gap).", "Measured on V3Si (cubic, Pm-3n): density 5.74 g/cm³.", "Measured on V3Si (Pm-3n): density 5.74 g/cm³ (specific gravity).", "Measured on V3Si (A15, Pm-3n): density 5.71 g/cm³.", "Measured on V3Si (Pm-3n): formation enthalpy -36 kcal/mol (298 K).", "Measured on V3Si (cubic, Pm-3n): formation enthalpy -154.9 kJ/mol.", "Measured on V3Si (Pm-3n): volume 13.30 Å³/atom (diffraction).", "Measured on V3Si (Pm-3n): volume 13.03 Å³/atom (diffraction)."], "notes_on_the_results": {"notes": ["The crystal lies 115 meV per atom above another structure of this formula, a measured one (COD 2300555) in space group Pm-3n. That structure has a formation energy of −0.509 eV per atom and 12.8 Å³ per atom, and is listed with 8 atoms in its primitive cell. On its own mesh of k-points, that structure's gap is zero in r²SCAN.", "The relaxed crystal is itself among the listed phases, one built by analogy with a form of Nb₃Si.", "The magnetic order is undecided, since the lowest states are too close to rank with confidence. DFT often gives a metal weak moments that the real one lacks, so this one's may not be real."]}, "run_times": {"relaxation_and_ground_state": ["The learned potential PET-OMat, first guess at the structure, which DFT may not use (16 atoms): 7 s on 4 vCPUs (Intel Xeon).", "r²SCAN single point, 3 runs (16 atoms): from 20 s (256 k-points, light settings) to 40 s (500 k-points) on 4 vCPUs (AMD EPYC), summing to 81 s.", "r²SCAN single point, 10 runs (spin-polarised): from 17 s (16 atoms, 256 k-points, light settings) to 2.0 min (32 atoms, 128 k-points, light settings) on 16 vCPUs, summing to 7.5 min.", "r²SCAN relaxation, 3 runs (spin-polarised): from 50 s (16 atoms, 180 k-points, 9 steps) to 2.7 min (32 atoms, 250 k-points, 6 steps) on 16 vCPUs (AMD EPYC), summing to 4.5 min.", "r²SCAN single point with band energies (32 atoms, 250 k-points, bands at 77 k-points, spin-polarised): 1.8 min on 16 vCPUs (AMD EPYC).", "Together these used 3.8 vCPU-hours."]}}